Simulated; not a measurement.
{"formula": "Tl2HfI6", "space_group": "R-3", "property": "refractive index and optical absorption", "method": {"name": "r²SCAN+rVV10 by independent particles, moved to HSE06's gap, without excitons, local fields, phonons or spin–orbit coupling", "program": "dft", "known_error": "In our tests on 54 crystals with direct gaps over 1.2 eV, it missed the refractive index measured below the gap by 3% on average, while Abbe numbers were about a quarter too high, and absorption near the edge was often only half the measured."}, "notes": ["Local fields would lower the index and the absorption most for light polarised perpendicular to its layers. In our tests on four layered semiconductors, that index less the one within the layers was 0.2 to 0.6 too high, so a large birefringence may be half the real one, and a small one many times too small or of the wrong sign. If p, d or f levels of Tl and I form a band edge, spin–orbit coupling mixes them, which can brighten a weak or forbidden transition, though not one that parity forbids.", "The onsets share the error of HSE06's gap. In our tests on ten halides of Tl or Pb, HSE06 without spin–orbit coupling missed the measured gap by 0.3 eV on average, either way.", "In our tests on five halides of Tl or Pb, HSE06's gap with the coupling was 0.4 to 1.0 eV narrower than the measured one.", "Coordinates of k are in the reciprocal axes of the conventional cell.", "The remaining notes are on the crystal's structure and ground state.", "The gap of a halide in r²SCAN+rVV10 is typically 25 to 35% too narrow, by our tests.", "With spin–orbit coupling a gap in r²SCAN+rVV10 is usually too narrow, so it needn't be nearer the real one than the gap without."], "caution": "Some of these results are doubtful; see the notes after them.", "values": {"refractive_index_at_long_wavelengths": 2.34, "electronic_permittivity": 5.49, "refractive_index_at_589_nm": 2.54, "refractive_index_at_589_nm_by_polarisation": {"across c": 2.58, "along c": 2.45}, "birefringence_at_long_wavelengths": 0.089, "birefringence_at_589_nm": 0.126, "abbe_number": 7.8, "onset_of_direct_absorption_at_1_per_μm_eV": 2.98, "onset_above_band_gap_eV": 0.07, "onset_of_direct_absorption_at_10_per_μm_eV": 3.16, "direct_absorption_at_589_nm_per_μm": 0, "efficiency_of_an_ideal_solar_cell_0.5_μm_thick_by_direct_absorption_percent": 4.7}, "structure": {"cell": {"a": 8.043, "c": 19.25}, "sites": [["Tl", "6c", 0, 0, 0.2855], ["Hf", "3a", 0, 0, 0], ["I", "18f", 0.0837, 0.3216, 0.085]], "relaxed_in": "r²SCAN+rVV10", "starting_structure": "a calculated one, made by putting other elements into a structure from the Materials Project or the Crystallography Open Database and relaxing it with the learned potential PET-OMat"}, "ground_state": {"method": "r²SCAN+rVV10", "program": "dft", "energy_above_hull_meV_per_atom": 17, "magnetic_order": "none"}, "notes_on_the_results": {"notes": ["Every transition is moved up by 0.55 eV, which makes the least direct gap 2.97 eV, as in HSE06. The band gap in HSE06 is 2.91 eV, and without phonons nothing is absorbed between the two.", "The transition across r²SCAN+rVV10's least direct gap, at a point near k = (0.05, 0.18, 0.27), is weak: its Kane energy 2|p|²/m is 0.13 eV, as a mean over polarisations (0.17 across c and 0.04 along c). The first transition at that point whose mean Kane energy is 1 eV or more lies 0.39 eV higher.", "The polarisations' onsets lie close together: their spread, from where one reaches 1 per μm to where all do, is 0.06 eV.", "Up to 10 eV, the mean ε₂, smoothed by 0.1 eV, has peaks of 7.3 at 3.5 eV and 9.3 at 5.9 eV.", "Sunlight (AM1.5G) offers 2.4 mA/cm² above the band gap of 2.91 eV, of which a film 500 nm thick on a mirror, with no reflection at its front, absorbs 2.0 by direct transitions. With only the radiative loss of a perfect absorber with that gap, a film's efficiency would be 4.7%.", "Spin–orbit coupling, which is left out, narrows the least direct gap by 0.20 eV, and may move the onsets by as much.", "The remaining notes are on the crystal's structure and ground state.", "The crystal's relaxation moved far from the starting structure.", "The crystal lies 17 meV per atom above another structure of this formula, one from Alexandria in space group P2_1/c."]}, "run_times": {"this_property": ["HSE06 single point with band energies (9 atoms, 3×3×3 k-mesh, bands at 5 k-points): 46 s on 16 vCPUs (Intel Xeon).", "r²SCAN+rVV10 single point with independent-particle optics (9 atoms, 4×4×4 k-mesh, 143 bands, k·p interpolation between the k-points): 1.8 min on 4 vCPUs (Intel Xeon).", "r²SCAN+rVV10 single point with independent-particle optics (9 atoms, 4×4×4 k-mesh, 1 k-point for the optics, 25 empty bands): 56 s on 4 vCPUs (Intel Xeon).", "Together these used 23 vCPU-minutes."]}}